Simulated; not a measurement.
{"material": "amorphous Si₆₈Y₃₂ oxide", "family": "silicate glasses and oxynitrides", "design": {"base": "Si", "second": "Y", "second_percent": 32, "third": null, "third_percent": 0, "fourth": null, "fourth_percent": 0, "nitrogen": 0}, "nominal_atomic_percent": {"O": 64.79, "Si": 23.94, "Y": 11.27}, "method": "One cell of this glass, which learned potentials quenched from the melt and DFT then relaxed. One cell's values scatter about the glass's. Springs kept the hot anions from pairing. So fast a quench leaves more disorder than a real glass has, and the composition may really crystallise or unmix. VASP then calculated the cells in r²SCAN+rVV10 at one k-point, without spin. A cell counts as relaxed if no force is over 0.15 eV/Å. A learned potential proposes how the ions follow a strain or a field, and directions in which it slides are pinned. That can leave one cell's modulus a fifth too high. The moduli are Voigt's averages, an upper bound. Neighbours are counted within 1.32 times the cation's usual distance to its three nearest anions, and their means are over the cations. The mean bond length averages each kind of bond's median. The formation energy is from the elements' crystals and molecules, whose runs had their own cutoff and k-meshes, with no correction. The electrons' responses are plain r²SCAN's. The spectrum is of independent electrons on a finer mesh, with the empty bands raised by HSE06's shift. Tauc's line is fitted where α is 30,000 to 200,000 per cm, and no gap is given where it ends well below the cells' lowest transitions. The index is at 633 nm, from ε∞ in a finite field, with that spectrum's dispersion.", "check_against_measurements": {"summary": "Against measurements on dense films and bulk glasses of oxides and oxynitrides, this method's mean error, and its root-mean-square error in a change, were: density 1% low and 5% (45 cases); Young's modulus 18% low and 21% (29 cases); index 1% high and 3% (34 cases); dielectric constant κ 3% low and 37% (76 cases); Tauc gap 13% low and 23% (31 cases, and 1 with no value). Over amorphous materials of all sorts, they were 1% high and 2% for 50 bond lengths, and 1% high and 13% for 53 coordination numbers. No formation energy or thermal conductivity was compared.", "properties": {"density": {"bar": "met", "least_change_taken_as_resolved": "12%"}, "Young's modulus": {"bar": "missed, with an error in a change of 21% (23% among films), against a bar of 11% and 64% for predicting no change", "least_change_taken_as_resolved": "26%"}, "refractive index": {"bar": "missed, with an error in a change of 4.1% among films, against a bar of 3.5% and 19% for predicting no change", "least_change_taken_as_resolved": "7%"}, "dielectric constant κ": {"bar": "missed, with an error in a change of 37% (45% among films), against a bar of 15% and 90% for predicting no change", "least_change_taken_as_resolved": "57%"}, "Tauc gap": {"bar": "missed, with an error in a change of 23%, against a bar of 9% and 39% for predicting no change", "least_change_taken_as_resolved": "26%"}, "mean bond length": {"bar": "missed, with an error in a change of 2.7% among films, against a bar of 2% and 22% for predicting no change", "least_change_taken_as_resolved": "4%"}, "mean coordination number": {"bar": "missed, with an error in a change of 13% (15% among films), against a bar of 10% and 69% for predicting no change", "least_change_taken_as_resolved": "17%"}}}, "atoms_in_the_cell": {"O": 63, "Si": 24, "Y": 10}, "density_g_per_cm3": 3.305, "youngs_modulus_gpa": 76.578, "mean_coordination": 4.735, "mean_bond_length_angstrom": 1.906, "formation_energy_ev_per_atom": -3.224, "static_dielectric_constant": 7.96, "refractive_index": 1.654, "tauc_gap_ev": 6.837, "bulk_modulus_gpa": 55.892, "shear_modulus_gpa": 30.11, "electronic_dielectric_constant": 2.693, "hse06_gap_between_levels_at_gamma_ev": 6.316, "failures": [], "structure_from_the_learned_potential": {"cubic_cell_side_angstrom": 10.91, "positions_angstrom": {"O": [[6.35, 1.726, 7.382], [6.681, 3.243, 5.23], [5.44, 7.213, 8.997], [5.962, 0.865, 10.042], [1.097, 9.383, 10.52], [8.181, 10.092, 7.367], [2.201, 6.016, 6.065], [0.104, 2.675, 7.275], [7.7, 5.565, 5.318], [5.908, 8.864, 5.591], [6.161, 5.196, 3.109], [1.529, 6.452, 10.713], [2.498, 2.8, 8.806], [8.011, 5.727, 1.329], [4.93, 3.217, 9.245], [3.651, 4.576, 2.837], [9.715, 3.973, 2.397], [4.253, 6.967, 3.77], [2.938, 10.743, 9.405], [0.67, 3.825, 4.338], [9.813, 9.465, 1.124], [5.179, 9.789, 8.011], [1.62, 0.111, 5.253], [5.333, 5.019, 0.738], [8.319, 0.72, 2.063], [10.012, 5.714, 6.678], [4.011, 9.25, 2.744], [10.853, 10.42, 7.21], [3.516, 8.339, 6.798], [3.076, 2.246, 5.936], [1.804, 7.382, 8.291], [6.186, 5.028, 7.392], [10.035, 7.434, 10.204], [0.689, 4.946, 8.701], [8.971, 7.803, 5.224], [3.264, 7.07, 1.377], [2.791, 0.014, 1.134], [8.087, 9.146, 2.908], [9.798, 4.255, 10.668], [0.885, 7.908, 2.039], [7.372, 9.917, 0.34], [0.839, 1.108, 10.646], [9.392, 1.262, 8.577], [4.075, 10.846, 6.078], [7.683, 3.161, 0.891], [5.025, 2.63, 1.828], [10.218, 10.0, 4.627], [9.533, 9.788, 9.491], [1.085, 8.476, 5.855], [8.694, 3.611, 8.158], [5.036, 9.354, 10.688], [4.892, 5.009, 5.301], [3.249, 5.341, 9.074], [7.77, 7.129, 8.125], [6.795, 0.778, 4.745], [3.564, 0.786, 3.611], [1.061, 5.354, 2.151], [5.427, 0.185, 1.766], [5.848, 7.396, 1.717], [7.234, 5.196, 9.683], [10.081, 5.99, 3.979], [8.703, 1.848, 6.078], [3.12, 3.772, 0.286]], "Si": [[4.367, 7.743, 2.353], [0.47, 10.002, 5.721], [4.27, 3.952, 1.44], [6.539, 6.114, 8.558], [10.909, 4.729, 3.234], [6.42, 5.861, 1.622], [10.427, 8.917, 10.588], [5.866, 10.632, 0.253], [8.38, 10.114, 1.644], [4.738, 9.398, 6.473], [4.661, 5.414, 3.782], [2.112, 7.474, 6.618], [1.761, 6.0, 9.206], [9.444, 2.442, 7.369], [3.878, 10.794, 2.309], [8.838, 4.288, 1.057], [9.188, 6.229, 5.43], [9.526, 10.6, 8.1], [1.658, 6.684, 1.407], [3.492, 3.808, 9.597], [6.417, 4.754, 5.823], [7.053, 1.819, 5.948], [3.048, 0.85, 5.159], [1.893, 10.843, 10.666]], "Y": [[10.113, 8.232, 3.273], [7.838, 9.675, 5.103], [1.571, 3.943, 6.238], [4.329, 1.22, 8.231], [7.044, 2.963, 9.596], [7.052, 8.98, 9.007], [9.429, 5.753, 8.87], [0.356, 2.833, 9.581], [6.836, 2.074, 2.752], [3.681, 8.558, 9.274]]}}, "structure_relaxed_by_dft": {"cubic_cell_side_angstrom": 10.891, "positions_angstrom": {"O": [[6.346, 1.713, 7.377], [6.654, 3.231, 5.224], [5.422, 7.204, 9.0], [5.974, 0.847, 10.022], [1.117, 9.35, 10.499], [8.17, 10.071, 7.348], [2.194, 6.014, 6.011], [0.106, 2.671, 7.252], [7.693, 5.54, 5.311], [5.901, 8.821, 5.594], [6.142, 5.188, 3.115], [1.57, 6.475, 10.675], [2.481, 2.791, 8.784], [8.003, 5.72, 1.336], [4.917, 3.204, 9.23], [3.635, 4.567, 2.836], [9.71, 3.964, 2.394], [4.24, 6.962, 3.778], [2.935, 10.727, 9.383], [0.698, 3.818, 4.332], [9.815, 9.462, 1.122], [5.164, 9.769, 8.008], [1.62, 0.132, 5.237], [5.316, 5.03, 0.745], [8.289, 0.71, 2.054], [10.008, 5.7, 6.67], [4.002, 9.253, 2.762], [10.85, 10.407, 7.203], [3.499, 8.323, 6.794], [3.1, 2.245, 5.956], [1.768, 7.371, 8.246], [6.174, 5.015, 7.392], [10.026, 7.402, 10.214], [0.686, 4.929, 8.691], [8.964, 7.787, 5.221], [3.274, 7.073, 1.378], [2.786, 0.03, 1.133], [8.088, 9.105, 2.899], [9.772, 4.238, 10.644], [0.897, 7.911, 2.031], [7.356, 9.862, 0.341], [0.816, 1.09, 10.623], [9.369, 1.262, 8.557], [4.071, 10.817, 6.064], [7.659, 3.154, 0.897], [4.994, 2.619, 1.798], [10.185, 10.011, 4.618], [9.533, 9.76, 9.471], [1.079, 8.475, 5.806], [8.666, 3.61, 8.124], [5.0, 9.336, 10.689], [4.87, 4.992, 5.308], [3.242, 5.335, 9.014], [7.754, 7.114, 8.117], [6.766, 0.761, 4.738], [3.566, 0.814, 3.607], [1.062, 5.355, 2.131], [5.427, 0.188, 1.768], [5.853, 7.403, 1.739], [7.217, 5.182, 9.683], [10.074, 5.976, 3.972], [8.687, 1.839, 6.054], [3.099, 3.795, 0.272]], "Si": [[4.367, 7.748, 2.365], [0.467, 10.007, 5.702], [4.25, 3.955, 1.43], [6.517, 6.102, 8.561], [0.016, 4.719, 3.227], [6.412, 5.862, 1.632], [10.422, 8.892, 10.577], [5.857, 10.601, 0.256], [8.371, 10.081, 1.636], [4.729, 9.369, 6.47], [4.64, 5.405, 3.79], [2.098, 7.468, 6.582], [1.754, 5.997, 9.17], [9.427, 2.442, 7.344], [3.873, 10.795, 2.308], [8.821, 4.276, 1.062], [9.179, 6.212, 5.419], [9.514, 10.579, 8.086], [1.669, 6.686, 1.396], [3.48, 3.806, 9.563], [6.401, 4.741, 5.821], [7.033, 1.807, 5.935], [3.055, 0.86, 5.155], [1.891, 10.823, 10.646]], "Y": [[10.122, 8.225, 3.283], [7.815, 9.647, 5.082], [1.59, 3.937, 6.243], [4.311, 1.212, 8.198], [7.033, 2.941, 9.578], [7.035, 8.97, 8.987], [9.409, 5.742, 8.856], [0.347, 2.819, 9.572], [6.806, 2.064, 2.74], [3.649, 8.531, 9.28]]}}, "run_times": ["melt and quench on the learned potential PET-MAD-S 1.6 (with VASP's single points, to correct its pressure), 6 runs (97 to 102 atoms): 3,666 to 7,228 s each on 4 vCPUs (AMD EPYC, Intel Xeon).", "r²SCAN+rVV10 relaxation in VASP, 6 runs (97 to 102 atoms): 243 to 2,048 s each on 16 vCPUs (AMD EPYC, Intel Xeon).", "r²SCAN response to a field in VASP, 4 runs (97 to 102 atoms): 896 to 2,224 s each on 16 vCPUs (AMD EPYC, Intel Xeon).", "r²SCAN+rVV10 force constants in VASP, 4 runs (97 to 102 atoms): 559 to 760 s each on 16 vCPUs (AMD EPYC).", "r²SCAN+rVV10 elastic constants in VASP, 6 runs (97 to 102 atoms): 883 to 1,367 s each on 16 vCPUs (AMD EPYC).", "HSE06 levels in VASP, 4 runs (97 to 102 atoms): 172 to 280 s each on 16 vCPUs (AMD EPYC, Intel Xeon).", "r²SCAN optical spectrum in VASP, 4 runs (97 to 102 atoms): 675 to 1,280 s each on 16 vCPUs (AMD EPYC).", "r²SCAN response to a field in VASP (again, by damped steps, as the Born charges had missed their sum rule), 2 runs (97 to 102 atoms): 2,403 to 3,181 s each on 16 vCPUs (AMD EPYC)."]}